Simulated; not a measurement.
{"formula": "TiP4O12", "space_group": "Pbcn", "property": "refractive index and optical absorption", "method": {"name": "r²SCAN by independent particles, moved to HSE06's gap, without excitons, local fields, phonons or spin–orbit coupling", "program": "dft", "known_error": "In our tests on 54 crystals with direct gaps over 1.2 eV, it missed the refractive index measured below the gap by 3% on average, while Abbe numbers were about a quarter too high, and absorption near the edge was often only half the measured."}, "notes": ["The onsets share the error of HSE06's gap. In our tests on 35 oxides of early transition metals to which it gave over 4 eV, HSE06's gap was always wider than the measured one, mostly an edge of absorption, by 1.0 eV on average.", "The remaining notes are on the crystal's structure and ground state.", "In a wide-gap oxide of Ti, V, Nb, Ta, Mo or W, the gap in r²SCAN is typically 0 to 15% below the measured edge of absorption, by our tests."], "structure": {"cell": {"a": 13.041, "b": 7.977, "c": 9.082}, "sites": [["Ti", "4c", 0, 0.1642, 0.25], ["P", "8d", 0.1507, 0.3275, 0.0039], ["P", "8d", 0.1454, 0.0407, 0.5183], ["O", "8d", 0.0669, 0.0231, 0.6379], ["O", "8d", 0.0736, 0.3123, 0.1299], ["O", "8d", 0.1141, 0.1474, 0.3894], ["O", "8d", 0.1291, 0.4309, 0.8765], ["O", "8d", 0.1778, 0.137, 0.9582], ["O", "8d", 0.2448, 0.119, 0.5883]], "relaxed_in": "r²SCAN", "starting_structure": "a calculated one from the Materials Project"}, "values": {"refractive_index_at_long_wavelengths": 1.65, "electronic_permittivity": 2.72, "refractive_index_at_589_nm": 1.68, "refractive_index_at_589_nm_by_polarisation": {"along a": 1.67, "along b": 1.63, "along c": 1.72}, "birefringence_at_long_wavelengths": 0.078, "birefringence_at_589_nm": 0.089, "abbe_number": 33, "onset_of_direct_absorption_at_1_per_μm_eV": 4.64, "onset_above_band_gap_eV": 0.02, "onset_of_direct_absorption_at_10_per_μm_eV": 4.7, "direct_absorption_at_589_nm_per_μm": 0, "efficiency_of_an_ideal_solar_cell_0.5_μm_thick_by_direct_absorption_percent": 0.0}, "ground_state": {"method": "r²SCAN", "program": "dft", "energy_above_hull_meV_per_atom": 18, "magnetic_order": "none"}, "notes_on_the_results": {"notes": ["Every transition is moved up by 1.30 eV, which makes the least direct gap 4.63 eV, as in HSE06. That is also its band gap, to within 0.02 eV.", "The transition across r²SCAN's least direct gap, at Γ, is weak: its Kane energy 2|p|²/m is 0.02 eV, as a mean over polarisations (0.00 along a, 0.06 along b and 0.00 along c). That is summed over the 3 transitions within about 0.03 eV of the lowest. The first transition at that point whose mean Kane energy is 1 eV or more lies 1.32 eV higher. But absorption is strong just above that gap, so the transition across the least direct gap doesn't describe the edge.", "The polarisations' onsets lie close together: their spread, from where one reaches 1 per μm to where all do, is 0.01 eV.", "Up to 12 eV, the mean ε₂, smoothed by 0.1 eV, has 6 peaks, of which the lowest in energy and the most prominent are 1.8 at 4.9 eV, 2.8 at 6.2 eV, 1.2 at 8.4 eV and 2.6 at 11.5 eV."]}, "run_times": {"this_property": ["HSE06 single point with band energies (68 atoms, 8 k-points, bands at 5 k-points): 49 s on 32 vCPUs (AMD EPYC).", "r²SCAN single point with independent-particle optics (68 atoms, 24 k-points, 429 bands, k·p interpolation between the k-points): 90 s on 16 vCPUs (AMD EPYC).", "r²SCAN single point with independent-particle optics (68 atoms, 24 k-points, 1 k-point for the optics, 125 empty bands): 41 s on 16 vCPUs (AMD EPYC).", "Together these used 61 vCPU-minutes."]}}